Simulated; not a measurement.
{"fragment": "CCHC(C)O", "formula": "C4HO", "face": "Mo(321)", "about": "Part of a network of reactions for the thermal atomic layer deposition of Mo on itself. The slab was cut from the crystal at rev-vdW-DF2's lattice (a = 3.149 Å), and is 8.2 Å thick, with its lowest 45% of atoms held. It has narrow (110) terraces, between close-packed steps. In rev-vdW-DF2's tests of this slab with Cl, CO and an adatom, a finer k-mesh than the energies' moved an energy of adsorption by up to 0.02 eV (0.9%), a wider cell (where the site was the same) by 0.010 eV (0.5%), and more held layers by 0.007 eV (0.4%), where the percentages are of those energies' mean size.", "method": "Plane-wave PAW DFT. rev-vdW-DF2 made the structures and vibrations, from starts that learned potentials proposed, and r²SCAN+rVV10, optB88-vdW and RPBE are single points on those structures. optB88-vdW is close kin to rev-vdW-DF2, so their agreement shows little, and RPBE has no dispersion, so it binds large fragments too weakly. A star marks what is adsorbed. Each fragment is alone in its cell on a clean face, where a film that grows is crowded and rough. Energies are electronic, with no zero-point energy unless they say so. The slab is Mo66, with its lowest 30 atoms held, in a cell of 1.11 nm² by 22.5 Å, with a dipole correction. Its k-mesh is 2×2 shifted for structures and 3×3 for energies, which are extrapolated from a Gaussian smearing of 0.2 eV. Each energy had a search for lower electronic states. rev-vdW-DF2's also tested for a magnet, and the other methods have spin only where it found one. Free molecules and solids were relaxed in rev-vdW-DF2 too, in cells and meshes of their own, and each method has one cutoff for them and the slab. Atoms count as bonded within 1.22 times the sum of their covalent radii plus 0.1 Å, and hollows of different stacking aren't told apart. Wavenumbers are with the slab held still, so by the reduced mass the stretch of a bond to one of its atoms is too low, by up to about half where that atom is much the lighter.", "search": "The learned potential PET-MAD relaxed 112 starts, which were made by docking it at random sites. It then tried 96 changes to the lowest. Another learned potential relaxed 144 more starts. DFT relaxed 5 of the proposed structures.", "known_errors": ["Against 9 binding energies of H, O and small molecules on Ru, Rh and Ir, derived from measurements, the mean absolute error was 0.33 eV (29% of the mean size) in rev-vdW-DF2, 0.49 (43%) in r²SCAN+rVV10, 0.33 (29%) in optB88-vdW and 0.29 (25%) in RPBE. In rev-vdW-DF2, all of them were too strong. RPBE's error is mostly that of NH₃ and two alkanes, which it binds too weakly or not at all. In rev-vdW-DF2, 7 differences between them of over 0.2 eV (0.61 on average) were 25% off, and 100% had the right sign. So rev-vdW-DF2 missed our pass mark (0.2 eV and 25%, with differences under 50% off and 85% right in sign). Trends between faces are barely tested. No measured case had a halogen, a precursor or a large ligand, or was on Mo or a compound.", "A random 75 early fragments were searched again, about three times as hard and from another seed. In rev-vdW-DF2 that found a state over 0.1 eV lower (3% of a mean formation energy) in 6 of them, by at most 0.8 eV. The larger ones among them had had about 50 to 65 starts on PET-MAD, where later ones have 112."], "first_starts_that_became_something_else_on_PET-MAD": {"CCHCCO*": 2, "CCCHCO*": 1, "cyclo[C(O)CCCH]*": 1}, "formation_energy_eV": {"reaction": "4 CH4(g) + H2O(g) → CCHC(C)O* + 8.5 H2(g)", "rev-vdW-DF2": 2.81, "r²SCAN+rVV10": 3.29, "optB88-vdW": 2.92, "RPBE": 4.62, "range": "1.81 eV, 53% of their mean size (0.48 eV without RPBE)", "signs": "agree"}, "in_rev-vdW-DF2": {"bonded": "C to 3 Mo (×2); C to 1 Mo; C to 2 Mo; O to 2 Mo", "bonds_to_the_slab_Å": {"C1–Mo(s)": [2.09, 2.13, 2.19], "C2–Mo(s)": [2.47], "C4–Mo(s)": [2.32, 2.54], "C5–Mo(s)": [2.04, 2.19, 2.19], "O6–Mo(s)": [2.14, 2.21]}, "own_bonds_Å": {"C1–C2": 1.45, "C2–H3": 1.1, "C2–C4": 1.48, "C4–C5": 1.43, "C4–O6": 1.39}, "bader_charge_e": -2.46, "bader_charges_e": {"C1": -0.82, "C2": -0.17, "H3": 0.06, "C4": 0.37, "C5": -0.82, "O6": -1.07}, "work_function_eV": {"clean": 4.45, "with_it": 4.5}, "d_band_centre_of_the_bonded_atoms_when_clean_eV": -0.2, "largest_move_of_a_slab_atom_Å": 0.15, "wavenumbers_cm-1": "222 274 290 335 377 418 425 454 516 555 602 701 882 1040 1104 1203 1244 2973", "poses_and_their_eV_above_it_on_the_structures_mesh": [["C to 3 Mo (×2); C to 1 Mo; C to 2 Mo; O to 2 Mo", 0.0], ["C to 3 Mo; C to 1 Mo (×2); C to 4 Mo; O to 2 Mo", 0.07], ["C to 3 Mo (×2); C to 2 Mo (×2); O to 2 Mo", 0.15], ["C to 3 Mo; C to 1 Mo; C to 2 Mo; C to 4 Mo; O to 2 Mo", 0.3], ["C to 4 Mo (×2); C to 2 Mo; C to 1 Mo; O to 2 Mo", 0.56]], "structure_Å": "C1 0.00 0.00 0.36; C2 -0.26 -1.18 1.15; H3 -0.85 -1.14 2.08; C4 0.75 -2.26 1.00; C5 1.96 -1.95 0.30; O6 0.41 -3.51 1.49; Mo(s) -1.10 -0.58 -1.44; Mo(s) -0.16 1.85 -0.59; Mo(s) 1.86 0.01 -0.68; Mo(s) -1.15 -3.21 0.06; Mo(s) 0.87 -2.50 -1.53; Mo(s) 3.77 -1.94 -0.62; Mo(s) 0.89 -5.11 0.05"}, "run_times": ["a search for a fragment's poses with the learned potential PET-MAD (72 atoms): 395 s on 16 vCPUs (AMD EPYC).", "relaxations with a learned potential, and not DFT (72 atoms): 12 s on one shared H100.", "rev-vdW-DF2 relaxation of a slab, 6 runs (66 to 72 atoms): 29 to 88 s each on 16 vCPUs (AMD EPYC).", "rev-vdW-DF2 single point on a slab, with a search for lower electronic states, 4 runs (66 to 72 atoms): 15 to 378 s each on 16 vCPUs (AMD EPYC).", "r²SCAN+rVV10 single point on a slab, with a search for lower electronic states, 2 runs (66 to 72 atoms): 109 to 137 s each on 16 vCPUs (AMD EPYC).", "optB88-vdW single point on a slab, with a search for lower electronic states, 2 runs (66 to 72 atoms): 31 to 93 s each on 16 vCPUs (AMD EPYC).", "RPBE single point on a slab, with a search for lower electronic states, 2 runs (66 to 72 atoms): 29 to 63 s each on 16 vCPUs (AMD EPYC).", "rev-vdW-DF2 force constants of an adsorbate by finite differences in the DFT code (72 atoms): 740 s on 16 vCPUs (AMD EPYC)."]}